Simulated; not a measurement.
{"material": "amorphous La₀.₆Si₀.₄O₁.₄₆N₀.₁₆ on 4H-SiC", "family": "amorphous insulators on GaN and silicon carbide", "design": {"channel": "4H-SiC", "host": "La", "guest": "Si", "share": 0.4, "nitrogen": 0.1}, "what": "one periodic stack of amorphous La₀.₆Si₀.₄O₁.₄₆N₀.₁₆ and 4H-SiC(0001), with two interfaces", "formula": "La21C120H24N7O61Si134", "method": "Quenched from the melt with the learned potential PET-MAD, and partly relaxed in r²SCAN with the channel's inner planes held. The barriers use this stack's line-up, HSE06 edges for the channel, and dielectric-dependent PBE0 edges for the vibrating glass. The channel is two mirrored halves, whose backs are capped with hydrogen and face each other across a gap.", "check_against_measurements": {"summary": "Barriers for holes were compared with 18 photoemission values from three groups, mostly of simple oxides on GaN. A change of insulator within one group's values was 0.63 eV off, against 1.03 eV for predicting no change, but among the metal oxides alone it was hardly better than predicting no change. Barriers for electrons failed the same check (1.6 eV off, no better than no change), and oxynitrides, the interface's own dipole and the other properties are unchecked.", "properties": {"barrier for holes": {"bar": "missed, with an error in a change of 0.63 eV, where 0.5 was allowed and predicting no change gives 1.03", "least_change_taken_as_resolved": "0.65 eV"}}, "failed": {"barrier for electrons": "an error in a change of 1.63 eV, against a bar of 0.50 and 1.60 for predicting no change"}}, "known_limit": "Against 12 measured cases on GaN and SiC, ten of this method's conduction edges were within about 0.8 eV, as often high as low. MgO's was about 3 eV too low, and that of an oxide of Al and Ti 1.5 eV too high. So a change in the barrier for electrons between insulators was no better than predicting none.", "caveats": ["By our own rule, a cell is partly crystallised if its cations' strongest Bragg peak is over half a perfect crystal's. Glassy ones have 0.15 to 0.4 of it, and some lie between.", "The hybrid's gaps of these glasses can miss those of real films by about 2 eV either way. Silica's is 9.9 eV against a measured 8.9 (Afanas'ev and Stesmans, 2000), and MgO's barriers on GaN are 2.3 eV for holes and 0.1 for electrons, against a measured 1.2 and 2.8 (Supardan and colleagues, 2019)."], "quench_ps": 13.8, "partly_crystallised": false, "strongest_bragg_peak_of_the_cations": 0.313, "barriers_ev": {"electrons": 0.345, "holes": 1.871}, "r2scan_gap_at_one_k_point_ev": 1.847, "largest_force_left_ev_angstrom": 0.063, "structure_from_learned_potential": {"lattice_angstrom": [[9.228, 5.328, 0.0], [-9.228, 5.328, 0.0], [0.0, 0.0, 45.677]], "sites_fractional": [["Si", 0.9951, 0.4948, 0.6019], ["Si", 0.1616, 0.8365, 0.5995], ["Si", 0.9957, 0.9995, 0.5978], ["Si", 0.1625, 0.3313, 0.6008], ["Si", 0.3278, 0.6673, 0.6027], ["Si", 0.328, 0.166, 0.5989], ["Si", 0.5003, 0.5038, 0.601], ["Si", 0.6641, 0.8342, 0.6003], ["Si", 0.4964, 0.9974, 0.5983], ["Si", 0.6627, 0.3305, 0.5994], ["Si", 0.8312, 0.6669, 0.6004], ["Si", 0.8279, 0.1651, 0.5967], ["C", 0.1606, 0.6669, 0.5878], ["C", 0.3301, 0.9999, 0.5862], ["C", 0.1638, 0.167, 0.5853], ["C", 0.3304, 0.5003, 0.5878], ["C", 0.4956, 0.8309, 0.5865], ["C", 0.4965, 0.3336, 0.5873], ["C", 0.6648, 0.6672, 0.5862], ["C", 0.8304, 0.9995, 0.5854], ["C", 0.6615, 0.1652, 0.5843], ["C", 0.8302, 0.4977, 0.5872], ["C", 0.9969, 0.8333, 0.5854], ["C", 0.9978, 0.3323, 0.5861], ["Si", 0.1654, 0.6667, 0.5456], ["Si", 0.3326, 0.9997, 0.5445], ["Si", 0.1664, 0.1672, 0.5444], ["Si", 0.333, 0.5005, 0.5457], ["Si", 0.4989, 0.8322, 0.5451], ["Si", 0.4994, 0.3337, 0.5451], ["Si", 0.666, 0.6666, 0.5451], ["Si", 0.8327, 0.9995, 0.5443], ["Si", 0.6658, 0.1666, 0.5438], ["Si", 0.833, 0.4996, 0.5454], ["Si", 0.9994, 0.8329, 0.5444], ["Si", 0.0002, 0.3338, 0.5448], ["C", 0.1667, 0.5, 0.5312], ["C", 0.3333, 0.8333, 0.5312], ["C", 0.1667, 1.0, 0.5312], ["C", 0.3333, 0.3333, 0.5312], ["C", 0.5, 0.6667, 0.5312], ["C", 0.5, 0.1667, 0.5312], ["C", 0.6667, 0.5, 0.5312], ["C", 0.8333, 0.8333, 0.5312], ["C", 0.6667, 1.0, 0.5312], ["C", 0.8333, 0.3333, 0.5312], ["C", 0.0, 0.6667, 0.5312], ["C", 0.0, 0.1667, 0.5312], ["Si", 0.1667, 0.5, 0.4897], ["Si", 0.3333, 0.8333, 0.4897], ["Si", 0.1667, 1.0, 0.4897], ["Si", 0.3333, 0.3333, 0.4897], ["Si", 0.5, 0.6667, 0.4897], ["Si", 0.5, 0.1667, 0.4897], ["Si", 0.6667, 0.5, 0.4897], ["Si", 0.8333, 0.8333, 0.4897], ["Si", 0.6667, 1.0, 0.4897], ["Si", 0.8333, 0.3333, 0.4897], ["Si", 0.0, 0.6667, 0.4897], ["Si", 0.0, 0.1667, 0.4897], ["C", 0.1667, 0.6667, 0.4759], ["C", 0.3333, 0.0, 0.4759], ["C", 0.1667, 0.1667, 0.4759], ["C", 0.3333, 0.5, 0.4759], ["C", 0.5, 0.8333, 0.4759], ["C", 0.5, 0.3333, 0.4759], ["C", 0.6667, 0.6667, 0.4759], ["C", 0.8333, 0.0, 0.4759], ["C", 0.6667, 0.1667, 0.4759], ["C", 0.8333, 0.5, 0.4759], ["C", 0.0, 0.8333, 0.4759], ["C", 0.0, 0.3333, 0.4759], ["Si", 0.1667, 0.6667, 0.4346], ["Si", 0.3333, 0.0, 0.4346], ["Si", 0.1667, 0.1667, 0.4346], ["Si", 0.3333, 0.5, 0.4346], ["Si", 0.5, 0.8333, 0.4346], ["Si", 0.5, 0.3333, 0.4346], ["Si", 0.6667, 0.6667, 0.4346], ["Si", 0.8333, 0.0, 0.4346], ["Si", 0.6667, 0.1667, 0.4346], ["Si", 0.8333, 0.5, 0.4346], ["Si", 0.0, 0.8333, 0.4346], ["Si", 0.0, 0.3333, 0.4346], ["C", 1.0, 0.5, 0.4209], ["C", 0.1667, 0.8333, 0.4209], ["C", 0.0, 0.0, 0.4209], ["C", 0.1667, 0.3333, 0.4209], ["C", 0.3333, 0.6667, 0.4209], ["C", 0.3333, 0.1667, 0.4209], ["C", 0.5, 0.5, 0.4209], ["C", 0.6667, 0.8333, 0.4209], ["C", 0.5, 1.0, 0.4209], ["C", 0.6667, 0.3333, 0.4209], ["C", 0.8333, 0.6667, 0.4209], ["C", 0.8333, 0.1667, 0.4209], ["Si", 1.0, 0.5, 0.3795], ["Si", 0.1667, 0.8333, 0.3795], ["Si", 0.0, 0.0, 0.3795], ["Si", 0.1667, 0.3333, 0.3795], ["Si", 0.3333, 0.6667, 0.3795], ["Si", 0.3333, 0.1667, 0.3795], ["Si", 0.5, 0.5, 0.3795], ["Si", 0.6667, 0.8333, 0.3795], ["Si", 0.5, 1.0, 0.3795], ["Si", 0.6667, 0.3333, 0.3795], ["Si", 0.8333, 0.6667, 0.3795], ["Si", 0.8333, 0.1667, 0.3795], ["C", 0.1667, 0.6667, 0.3657], ["C", 0.3333, 0.0, 0.3657], ["C", 0.1667, 0.1667, 0.3657], ["C", 0.3333, 0.5, 0.3657], ["C", 0.5, 0.8333, 0.3657], ["C", 0.5, 0.3333, 0.3657], ["C", 0.6667, 0.6667, 0.3657], ["C", 0.8333, 0.0, 0.3657], ["C", 0.6667, 0.1667, 0.3657], ["C", 0.8333, 0.5, 0.3657], ["C", 0.0, 0.8333, 0.3657], ["C", 0.0, 0.3333, 0.3657], ["H", 0.1667, 0.6667, 0.3422], ["H", 0.3333, 0.0, 0.3422], ["H", 0.1667, 0.1667, 0.3422], ["H", 0.3333, 0.5, 0.3422], ["H", 0.5, 0.8333, 0.3422], ["H", 0.5, 0.3333, 0.3422], ["H", 0.6667, 0.6667, 0.3422], ["H", 0.8333, 0.0, 0.3422], ["H", 0.6667, 0.1667, 0.3422], ["H", 0.8333, 0.5, 0.3422], ["H", 0.0, 0.8333, 0.3422], ["H", 0.0, 0.3333, 0.3422], ["Si", 0.9961, 0.4937, 0.9991], ["Si", 0.167, 0.83, 0.0002], ["Si", 0.0088, 0.0027, 0.9997], ["Si", 0.168, 0.3343, 0.9997], ["Si", 0.3321, 0.6633, 0.9986], ["Si", 0.3371, 0.1714, 0.0003], ["Si", 0.5102, 0.5093, 0.9984], ["Si", 0.6725, 0.8378, 0.9995], ["Si", 0.503, 0.9991, 0.9955], ["Si", 0.6698, 0.3373, 0.0057], ["Si", 0.8403, 0.6754, 0.9995], ["Si", 0.8417, 0.1636, 0.9994], ["C", 0.165, 0.6622, 0.0132], ["C", 0.3371, 0.0012, 0.0121], ["C", 0.1712, 0.1697, 0.0142], ["C", 0.3381, 0.5006, 0.0129], ["C", 0.5012, 0.834, 0.0122], ["C", 0.5027, 0.3378, 0.014], ["C", 0.672, 0.6716, 0.0139], ["C", 0.8392, 0.9999, 0.0141], ["C", 0.6708, 0.1667, 0.0121], ["C", 0.8367, 0.5046, 0.0143], ["C", 0.0056, 0.8362, 0.0143], ["C", 0.0013, 0.3326, 0.0139], ["Si", 0.1663, 0.6655, 0.0547], ["Si", 0.334, 0.9998, 0.0542], ["Si", 0.1672, 0.167, 0.0551], ["Si", 0.3345, 0.5005, 0.0545], ["Si", 0.4998, 0.8335, 0.0541], ["Si", 0.5, 0.3345, 0.0556], ["Si", 0.6673, 0.6678, 0.0549], ["Si", 0.8345, 0.9999, 0.055], ["Si", 0.6671, 0.1659, 0.0547], ["Si", 0.8342, 0.5012, 0.0556], ["Si", 0.0008, 0.834, 0.0552], ["Si", 0.0004, 0.3333, 0.055], ["C", 0.1667, 0.5, 0.0688], ["C", 0.3333, 0.8333, 0.0688], ["C", 0.1667, 1.0, 0.0688], ["C", 0.3333, 0.3333, 0.0688], ["C", 0.5, 0.6667, 0.0688], ["C", 0.5, 0.1667, 0.0688], ["C", 0.6667, 0.5, 0.0688], ["C", 0.8333, 0.8333, 0.0688], ["C", 0.6667, 1.0, 0.0688], ["C", 0.8333, 0.3333, 0.0688], ["C", 0.0, 0.6667, 0.0688], ["C", 0.0, 0.1667, 0.0688], ["Si", 0.1667, 0.5, 0.1102], ["Si", 0.3333, 0.8333, 0.1102], ["Si", 0.1667, 1.0, 0.1102], ["Si", 0.3333, 0.3333, 0.1102], ["Si", 0.5, 0.6667, 0.1102], ["Si", 0.5, 0.1667, 0.1102], ["Si", 0.6667, 0.5, 0.1102], ["Si", 0.8333, 0.8333, 0.1102], ["Si", 0.6667, 1.0, 0.1102], ["Si", 0.8333, 0.3333, 0.1102], ["Si", 0.0, 0.6667, 0.1102], ["Si", 0.0, 0.1667, 0.1102], ["C", 0.1667, 0.6667, 0.1241], ["C", 0.3333, 0.0, 0.1241], ["C", 0.1667, 0.1667, 0.1241], ["C", 0.3333, 0.5, 0.1241], ["C", 0.5, 0.8333, 0.1241], ["C", 0.5, 0.3333, 0.1241], ["C", 0.6667, 0.6667, 0.1241], ["C", 0.8333, 0.0, 0.1241], ["C", 0.6667, 0.1667, 0.1241], ["C", 0.8333, 0.5, 0.1241], ["C", 0.0, 0.8333, 0.1241], ["C", 0.0, 0.3333, 0.1241], ["Si", 0.1667, 0.6667, 0.1654], ["Si", 0.3333, 0.0, 0.1654], ["Si", 0.1667, 0.1667, 0.1654], ["Si", 0.3333, 0.5, 0.1654], ["Si", 0.5, 0.8333, 0.1654], ["Si", 0.5, 0.3333, 0.1654], ["Si", 0.6667, 0.6667, 0.1654], ["Si", 0.8333, 0.0, 0.1654], ["Si", 0.6667, 0.1667, 0.1654], ["Si", 0.8333, 0.5, 0.1654], ["Si", 0.0, 0.8333, 0.1654], ["Si", 0.0, 0.3333, 0.1654], ["C", 1.0, 0.5, 0.179], ["C", 0.1667, 0.8333, 0.179], ["C", 0.0, 0.0, 0.179], ["C", 0.1667, 0.3333, 0.179], ["C", 0.3333, 0.6667, 0.179], ["C", 0.3333, 0.1667, 0.179], ["C", 0.5, 0.5, 0.179], ["C", 0.6667, 0.8333, 0.179], ["C", 0.5, 1.0, 0.179], ["C", 0.6667, 0.3333, 0.179], ["C", 0.8333, 0.6667, 0.179], ["C", 0.8333, 0.1667, 0.179], ["Si", 1.0, 0.5, 0.2205], ["Si", 0.1667, 0.8333, 0.2205], ["Si", 0.0, 0.0, 0.2205], ["Si", 0.1667, 0.3333, 0.2205], ["Si", 0.3333, 0.6667, 0.2205], ["Si", 0.3333, 0.1667, 0.2205], ["Si", 0.5, 0.5, 0.2205], ["Si", 0.6667, 0.8333, 0.2205], ["Si", 0.5, 1.0, 0.2205], ["Si", 0.6667, 0.3333, 0.2205], ["Si", 0.8333, 0.6667, 0.2205], ["Si", 0.8333, 0.1667, 0.2205], ["C", 0.1667, 0.6667, 0.2343], ["C", 0.3333, 0.0, 0.2343], ["C", 0.1667, 0.1667, 0.2343], ["C", 0.3333, 0.5, 0.2343], ["C", 0.5, 0.8333, 0.2343], ["C", 0.5, 0.3333, 0.2343], ["C", 0.6667, 0.6667, 0.2343], ["C", 0.8333, 0.0, 0.2343], ["C", 0.6667, 0.1667, 0.2343], ["C", 0.8333, 0.5, 0.2343], ["C", 0.0, 0.8333, 0.2343], ["C", 0.0, 0.3333, 0.2343], ["H", 0.1667, 0.6667, 0.2577], ["H", 0.3333, 0.0, 0.2577], ["H", 0.1667, 0.1667, 0.2577], ["H", 0.3333, 0.5, 0.2577], ["H", 0.5, 0.8333, 0.2577], ["H", 0.5, 0.3333, 0.2577], ["H", 0.6667, 0.6667, 0.2577], ["H", 0.8333, 0.0, 0.2577], ["H", 0.6667, 0.1667, 0.2577], ["H", 0.8333, 0.5, 0.2577], ["H", 0.0, 0.8333, 0.2577], ["H", 0.0, 0.3333, 0.2577], ["Si", 0.4834, 0.1445, 0.8697], ["O", 0.2934, 0.5838, 0.7456], ["N", 0.5321, 0.5204, 0.9609], ["La", 0.3239, 0.3526, 0.9332], ["Si", 0.6536, 0.1537, 0.6471], ["La", 0.3402, 0.3662, 0.6719], ["Si", 0.8043, 0.2328, 0.8723], ["O", 0.1611, 0.8685, 0.6368], ["O", 0.1611, 0.8186, 0.9644], ["O", 0.2665, 0.2207, 0.8016], ["O", 0.0428, 0.8686, 0.9008], ["O", 0.656, 0.1478, 0.7541], ["O", 0.8254, 0.1796, 0.904], ["O", 0.1278, 0.7001, 0.8573], ["O", 0.6923, 0.1637, 0.6807], ["O", 0.4164, 0.8261, 0.8529], ["Si", 0.6242, 0.8338, 0.7952], ["La", 0.8742, 0.6824, 0.7871], ["O", 0.9655, 0.4731, 0.9638], ["O", 0.3229, 0.6533, 0.9631], ["O", 0.831, 0.3971, 0.8736], ["La", 0.6669, 0.5004, 0.8777], ["O", 0.8431, 0.1521, 0.9639], ["La", 0.0257, 0.496, 0.8304], ["O", 0.6483, 0.8948, 0.8858], ["La", 0.3825, 0.4954, 0.7815], ["Si", 0.1509, 0.0112, 0.6494], ["O", 0.8984, 0.2427, 0.7832], ["La", 0.6977, 0.7058, 0.6686], ["O", 0.8017, 0.16, 0.6326], ["Si", 0.8963, 0.6502, 0.7234], ["O", 0.0745, 0.7276, 0.7205], ["O", 0.6442, 0.6931, 0.796], ["O", 0.352, 0.0192, 0.7971], ["La", 0.2774, 0.3075, 0.8523], ["O", 0.523, 0.213, 0.9023], ["Si", 0.3748, 0.2592, 0.739], ["O", 0.7519, 0.9636, 0.7739], ["O", 0.2207, 0.4427, 0.8193], ["Si", 0.3453, 0.6128, 0.7108], ["O", 0.4402, 0.2702, 0.7065], ["O", 0.074, 0.0306, 0.8508], ["La", 0.964, 0.2701, 0.6736], ["O", 0.9222, 0.2366, 0.8486], ["Si", 0.2346, 0.0656, 0.7875], ["La", 0.9611, 0.0881, 0.8146], ["La", 0.687, 0.3352, 0.713], ["O", 0.6737, 0.8443, 0.6353], ["O", 0.6738, 0.9217, 0.827], ["La", 0.0117, 0.6484, 0.9303], ["O", 0.8387, 0.6755, 0.6354], ["O", 0.349, 0.1903, 0.9645], ["O", 0.209, 0.4829, 0.6919], ["O", 0.3144, 0.6722, 0.6376], ["La", 0.7163, 0.2465, 0.9413], ["O", 0.2857, 0.0875, 0.7498], ["O", 0.2045, 0.1526, 0.8981], ["O", 0.4364, 0.4629, 0.8835], ["O", 0.1622, 0.3322, 0.9645], ["Si", 0.2795, 0.8181, 0.8712], ["O", 0.1536, 0.3164, 0.6366], ["Si", 0.7918, 0.1225, 0.7585], ["N", 0.054, 0.9572, 0.7834], ["La", 0.3171, 0.0041, 0.9339], ["La", 0.495, 0.7674, 0.9296], ["O", 0.008, 0.0022, 0.634], ["O", 0.5055, 0.3506, 0.7623], ["O", 0.4932, 0.2715, 0.8474], ["La", 0.874, 0.9795, 0.9288], ["O", 0.099, 0.6412, 0.7846], ["O", 0.9941, 0.4776, 0.6374], ["O", 0.6825, 0.8484, 0.9637], ["La", 0.0265, 0.4547, 0.7481], ["La", 0.1408, 0.6664, 0.6708], ["O", 0.51, 0.5061, 0.6372], ["O", 0.3496, 0.7643, 0.7055], ["O", 0.8946, 0.1451, 0.7303], ["O", 0.2535, 0.3073, 0.739], ["O", 0.7855, 0.4749, 0.8167], ["Si", 0.5906, 0.9339, 0.8574], ["O", 0.6531, 0.3, 0.6354], ["O", 0.7275, 0.4801, 0.9246], ["O", 0.1388, 0.0386, 0.6833], ["Si", 0.1451, 0.0005, 0.8795], ["O", 0.5095, 0.0147, 0.6345], ["N", 0.6229, 0.1123, 0.8575], ["Si", 0.6955, 0.5994, 0.9434], ["O", 0.3017, 0.1505, 0.6356], ["O", 0.2877, 0.7822, 0.9056], ["La", 0.2971, 0.8245, 0.7587], ["O", 0.8615, 0.7775, 0.7342], ["O", 0.8029, 0.5829, 0.6935], ["La", 0.0338, 0.0145, 0.7326], ["O", 0.9378, 0.4209, 0.701], ["O", 0.6938, 0.6953, 0.9151], ["O", 0.4649, 0.7852, 0.7847], ["N", 0.5109, 0.0078, 0.9578], ["O", 0.4813, 0.5931, 0.7015], ["N", 0.8488, 0.6851, 0.9627], ["La", 0.6081, 0.259, 0.7993], ["N", 0.8375, 0.5169, 0.7492], ["O", 0.024, 0.0103, 0.9643], ["N", 0.306, 0.9947, 0.8707]]}, "structure_after_r2scan": {"lattice_angstrom": [[9.228, 5.328, 0.0], [-9.228, 5.328, 0.0], [0.0, 0.0, 45.677]], "sites_fractional": [["Si", 0.9949, 0.4937, 0.602], ["Si", 0.1613, 0.8354, 0.5994], ["Si", 0.9954, 0.9988, 0.5977], ["Si", 0.163, 0.3302, 0.6008], ["Si", 0.3282, 0.6668, 0.6027], ["Si", 0.3279, 0.1649, 0.5988], ["Si", 0.4999, 0.5024, 0.6012], ["Si", 0.6637, 0.8328, 0.6006], ["Si", 0.4956, 0.996, 0.5982], ["Si", 0.6624, 0.3293, 0.5997], ["Si", 0.8312, 0.6663, 0.6008], ["Si", 0.8273, 0.1637, 0.5965], ["C", 0.1607, 0.666, 0.588], ["C", 0.33, 0.999, 0.5861], ["C", 0.1638, 0.1661, 0.5853], ["C", 0.3305, 0.4997, 0.5879], ["C", 0.4956, 0.8301, 0.5866], ["C", 0.4965, 0.3325, 0.5874], ["C", 0.6646, 0.6661, 0.5864], ["C", 0.83, 0.9985, 0.5855], ["C", 0.6612, 0.1644, 0.5843], ["C", 0.8299, 0.4969, 0.5875], ["C", 0.9964, 0.8324, 0.5854], ["C", 0.9976, 0.3311, 0.5863], ["Si", 0.1653, 0.6665, 0.5457], ["Si", 0.3325, 0.9995, 0.5445], ["Si", 0.1663, 0.167, 0.5444], ["Si", 0.3331, 0.5004, 0.5458], ["Si", 0.499, 0.8319, 0.5452], ["Si", 0.4994, 0.3334, 0.5452], ["Si", 0.666, 0.6664, 0.5453], ["Si", 0.8327, 0.9992, 0.5443], ["Si", 0.6657, 0.1664, 0.5439], ["Si", 0.8328, 0.4993, 0.5455], ["Si", 0.9992, 0.8326, 0.5445], ["Si", 0.0002, 0.3334, 0.5449], ["C", 0.1667, 0.5, 0.5312], ["C", 0.3333, 0.8333, 0.5312], ["C", 0.1667, 1.0, 0.5312], ["C", 0.3333, 0.3333, 0.5312], ["C", 0.5, 0.6667, 0.5312], ["C", 0.5, 0.1667, 0.5312], ["C", 0.6667, 0.5, 0.5312], ["C", 0.8333, 0.8333, 0.5312], ["C", 0.6667, 1.0, 0.5312], ["C", 0.8333, 0.3333, 0.5312], ["C", 0.0, 0.6667, 0.5312], ["C", 0.0, 0.1667, 0.5312], ["Si", 0.1667, 0.5, 0.4897], ["Si", 0.3333, 0.8333, 0.4897], ["Si", 0.1667, 1.0, 0.4897], ["Si", 0.3333, 0.3333, 0.4897], ["Si", 0.5, 0.6667, 0.4897], ["Si", 0.5, 0.1667, 0.4897], ["Si", 0.6667, 0.5, 0.4897], ["Si", 0.8333, 0.8333, 0.4897], ["Si", 0.6667, 1.0, 0.4897], ["Si", 0.8333, 0.3333, 0.4897], ["Si", 0.0, 0.6667, 0.4897], ["Si", 0.0, 0.1667, 0.4897], ["C", 0.1667, 0.6667, 0.4759], ["C", 0.3333, 0.0, 0.4759], ["C", 0.1667, 0.1667, 0.4759], ["C", 0.3333, 0.5, 0.4759], ["C", 0.5, 0.8333, 0.4759], ["C", 0.5, 0.3333, 0.4759], ["C", 0.6667, 0.6667, 0.4759], ["C", 0.8333, 0.0, 0.4759], ["C", 0.6667, 0.1667, 0.4759], ["C", 0.8333, 0.5, 0.4759], ["C", 0.0, 0.8333, 0.4759], ["C", 0.0, 0.3333, 0.4759], ["Si", 0.1667, 0.6667, 0.4346], ["Si", 0.3333, 0.0, 0.4346], ["Si", 0.1667, 0.1667, 0.4346], ["Si", 0.3333, 0.5, 0.4346], ["Si", 0.5, 0.8333, 0.4346], ["Si", 0.5, 0.3333, 0.4346], ["Si", 0.6667, 0.6667, 0.4346], ["Si", 0.8333, 0.0, 0.4346], ["Si", 0.6667, 0.1667, 0.4346], ["Si", 0.8333, 0.5, 0.4346], ["Si", 0.0, 0.8333, 0.4346], ["Si", 0.0, 0.3333, 0.4346], ["C", 1.0, 0.5, 0.4209], ["C", 0.1667, 0.8333, 0.4209], ["C", 0.0, 0.0, 0.4209], ["C", 0.1667, 0.3333, 0.4209], ["C", 0.3333, 0.6667, 0.4209], ["C", 0.3333, 0.1667, 0.4209], ["C", 0.5, 0.5, 0.4209], ["C", 0.6667, 0.8333, 0.4209], ["C", 0.5, 1.0, 0.4209], ["C", 0.6667, 0.3333, 0.4209], ["C", 0.8333, 0.6667, 0.4209], ["C", 0.8333, 0.1667, 0.4209], ["Si", 1.0, 0.5, 0.3795], ["Si", 0.1667, 0.8333, 0.3795], ["Si", 0.0, 0.0, 0.3795], ["Si", 0.1667, 0.3333, 0.3795], ["Si", 0.3333, 0.6667, 0.3795], ["Si", 0.3333, 0.1667, 0.3795], ["Si", 0.5, 0.5, 0.3795], ["Si", 0.6667, 0.8333, 0.3795], ["Si", 0.5, 1.0, 0.3795], ["Si", 0.6667, 0.3333, 0.3795], ["Si", 0.8333, 0.6667, 0.3795], ["Si", 0.8333, 0.1667, 0.3795], ["C", 0.1667, 0.6667, 0.3657], ["C", 0.3333, 0.0, 0.3657], ["C", 0.1667, 0.1667, 0.3657], ["C", 0.3333, 0.5, 0.3657], ["C", 0.5, 0.8333, 0.3657], ["C", 0.5, 0.3333, 0.3657], ["C", 0.6667, 0.6667, 0.3657], ["C", 0.8333, 0.0, 0.3657], ["C", 0.6667, 0.1667, 0.3657], ["C", 0.8333, 0.5, 0.3657], ["C", 0.0, 0.8333, 0.3657], ["C", 0.0, 0.3333, 0.3657], ["H", 0.1667, 0.6667, 0.3422], ["H", 0.3333, 0.0, 0.3422], ["H", 0.1667, 0.1667, 0.3422], ["H", 0.3333, 0.5, 0.3422], ["H", 0.5, 0.8333, 0.3422], ["H", 0.5, 0.3333, 0.3422], ["H", 0.6667, 0.6667, 0.3422], ["H", 0.8333, 0.0, 0.3422], ["H", 0.6667, 0.1667, 0.3422], ["H", 0.8333, 0.5, 0.3422], ["H", 0.0, 0.8333, 0.3422], ["H", 0.0, 0.3333, 0.3422], ["Si", 0.9974, 0.4928, 0.9996], ["Si", 0.1665, 0.8292, 0.0004], ["Si", 0.0083, 0.0024, 0.9997], ["Si", 0.1695, 0.3357, 1.0], ["Si", 0.3338, 0.6653, 0.9989], ["Si", 0.3352, 0.1665, 0.0007], ["Si", 0.5083, 0.5074, 0.9983], ["Si", 0.6703, 0.8358, 0.999], ["Si", 0.5049, 0.0011, 0.9965], ["Si", 0.6698, 0.3356, 0.0089], ["Si", 0.8393, 0.675, 0.9996], ["Si", 0.8444, 0.1633, 0.9998], ["C", 0.1653, 0.662, 0.0133], ["C", 0.3365, 0.9991, 0.0127], ["C", 0.1712, 0.1695, 0.0141], ["C", 0.3388, 0.5015, 0.0131], ["C", 0.5023, 0.8348, 0.0125], ["C", 0.5019, 0.3357, 0.0138], ["C", 0.6708, 0.6702, 0.0137], ["C", 0.8379, 0.9976, 0.0139], ["C", 0.673, 0.1679, 0.0125], ["C", 0.8364, 0.5039, 0.0142], ["C", 0.0051, 0.8355, 0.0143], ["C", 0.0026, 0.3324, 0.0143], ["Si", 0.1664, 0.6652, 0.0546], ["Si", 0.3334, 0.9989, 0.0544], ["Si", 0.1669, 0.1667, 0.055], ["Si", 0.3348, 0.5008, 0.0544], ["Si", 0.4999, 0.8333, 0.0541], ["Si", 0.4993, 0.3341, 0.0558], ["Si", 0.667, 0.6679, 0.0547], ["Si", 0.8344, 0.9992, 0.0549], ["Si", 0.6675, 0.1659, 0.0554], ["Si", 0.8345, 0.5016, 0.0559], ["Si", 0.0006, 0.8341, 0.055], ["Si", 0.0009, 0.3332, 0.0551], ["C", 0.1667, 0.5, 0.0688], ["C", 0.3333, 0.8333, 0.0688], ["C", 0.1667, 1.0, 0.0688], ["C", 0.3333, 0.3333, 0.0688], ["C", 0.5, 0.6667, 0.0688], ["C", 0.5, 0.1667, 0.0688], ["C", 0.6667, 0.5, 0.0688], ["C", 0.8333, 0.8333, 0.0688], ["C", 0.6667, 1.0, 0.0688], ["C", 0.8333, 0.3333, 0.0688], ["C", 0.0, 0.6667, 0.0688], ["C", 0.0, 0.1667, 0.0688], ["Si", 0.1667, 0.5, 0.1102], ["Si", 0.3333, 0.8333, 0.1102], ["Si", 0.1667, 1.0, 0.1102], ["Si", 0.3333, 0.3333, 0.1102], ["Si", 0.5, 0.6667, 0.1102], ["Si", 0.5, 0.1667, 0.1102], ["Si", 0.6667, 0.5, 0.1102], ["Si", 0.8333, 0.8333, 0.1102], ["Si", 0.6667, 1.0, 0.1102], ["Si", 0.8333, 0.3333, 0.1102], ["Si", 0.0, 0.6667, 0.1102], ["Si", 0.0, 0.1667, 0.1102], ["C", 0.1667, 0.6667, 0.1241], ["C", 0.3333, 0.0, 0.1241], ["C", 0.1667, 0.1667, 0.1241], ["C", 0.3333, 0.5, 0.1241], ["C", 0.5, 0.8333, 0.1241], ["C", 0.5, 0.3333, 0.1241], ["C", 0.6667, 0.6667, 0.1241], ["C", 0.8333, 0.0, 0.1241], ["C", 0.6667, 0.1667, 0.1241], ["C", 0.8333, 0.5, 0.1241], ["C", 0.0, 0.8333, 0.1241], ["C", 0.0, 0.3333, 0.1241], ["Si", 0.1667, 0.6667, 0.1654], ["Si", 0.3333, 0.0, 0.1654], ["Si", 0.1667, 0.1667, 0.1654], ["Si", 0.3333, 0.5, 0.1654], ["Si", 0.5, 0.8333, 0.1654], ["Si", 0.5, 0.3333, 0.1654], ["Si", 0.6667, 0.6667, 0.1654], ["Si", 0.8333, 0.0, 0.1654], ["Si", 0.6667, 0.1667, 0.1654], ["Si", 0.8333, 0.5, 0.1654], ["Si", 0.0, 0.8333, 0.1654], ["Si", 0.0, 0.3333, 0.1654], ["C", 1.0, 0.5, 0.179], ["C", 0.1667, 0.8333, 0.179], ["C", 0.0, 0.0, 0.179], ["C", 0.1667, 0.3333, 0.179], ["C", 0.3333, 0.6667, 0.179], ["C", 0.3333, 0.1667, 0.179], ["C", 0.5, 0.5, 0.179], ["C", 0.6667, 0.8333, 0.179], ["C", 0.5, 1.0, 0.179], ["C", 0.6667, 0.3333, 0.179], ["C", 0.8333, 0.6667, 0.179], ["C", 0.8333, 0.1667, 0.179], ["Si", 1.0, 0.5, 0.2205], ["Si", 0.1667, 0.8333, 0.2205], ["Si", 0.0, 0.0, 0.2205], ["Si", 0.1667, 0.3333, 0.2205], ["Si", 0.3333, 0.6667, 0.2205], ["Si", 0.3333, 0.1667, 0.2205], ["Si", 0.5, 0.5, 0.2205], ["Si", 0.6667, 0.8333, 0.2205], ["Si", 0.5, 1.0, 0.2205], ["Si", 0.6667, 0.3333, 0.2205], ["Si", 0.8333, 0.6667, 0.2205], ["Si", 0.8333, 0.1667, 0.2205], ["C", 0.1667, 0.6667, 0.2343], ["C", 0.3333, 0.0, 0.2343], ["C", 0.1667, 0.1667, 0.2343], ["C", 0.3333, 0.5, 0.2343], ["C", 0.5, 0.8333, 0.2343], ["C", 0.5, 0.3333, 0.2343], ["C", 0.6667, 0.6667, 0.2343], ["C", 0.8333, 0.0, 0.2343], ["C", 0.6667, 0.1667, 0.2343], ["C", 0.8333, 0.5, 0.2343], ["C", 0.0, 0.8333, 0.2343], ["C", 0.0, 0.3333, 0.2343], ["H", 0.1667, 0.6667, 0.2577], ["H", 0.3333, 0.0, 0.2577], ["H", 0.1667, 0.1667, 0.2577], ["H", 0.3333, 0.5, 0.2577], ["H", 0.5, 0.8333, 0.2577], ["H", 0.5, 0.3333, 0.2577], ["H", 0.6667, 0.6667, 0.2577], ["H", 0.8333, 0.0, 0.2577], ["H", 0.6667, 0.1667, 0.2577], ["H", 0.8333, 0.5, 0.2577], ["H", 0.0, 0.8333, 0.2577], ["H", 0.0, 0.3333, 0.2577], ["Si", 0.4805, 0.1264, 0.8692], ["O", 0.2877, 0.5722, 0.746], ["N", 0.5266, 0.5137, 0.9604], ["La", 0.3134, 0.3284, 0.934], ["Si", 0.6512, 0.1491, 0.6469], ["La", 0.3417, 0.3615, 0.6716], ["Si", 0.8019, 0.211, 0.8718], ["O", 0.1605, 0.8666, 0.6369], ["O", 0.16, 0.8175, 0.9645], ["O", 0.2559, 0.2044, 0.8018], ["O", 0.04, 0.8575, 0.9013], ["O", 0.6599, 0.1395, 0.7543], ["O", 0.8278, 0.1522, 0.9026], ["O", 0.1206, 0.6785, 0.8596], ["O", 0.6871, 0.154, 0.6807], ["O", 0.4094, 0.8058, 0.8524], ["Si", 0.6216, 0.8199, 0.7948], ["La", 0.8684, 0.6655, 0.7868], ["O", 0.9647, 0.4708, 0.9643], ["O", 0.3284, 0.6616, 0.9635], ["O", 0.8259, 0.3733, 0.8765], ["La", 0.6591, 0.4725, 0.879], ["O", 0.8489, 0.1506, 0.9646], ["La", 0.025, 0.4827, 0.8299], ["O", 0.636, 0.8701, 0.8862], ["La", 0.3773, 0.4818, 0.7813], ["Si", 0.1507, 0.0096, 0.6491], ["O", 0.9053, 0.2312, 0.7821], ["La", 0.697, 0.7027, 0.6688], ["O", 0.7994, 0.1562, 0.6325], ["Si", 0.8881, 0.6395, 0.7222], ["O", 0.0667, 0.725, 0.7193], ["O", 0.6394, 0.6778, 0.795], ["O", 0.3503, 0.0103, 0.7969], ["La", 0.2724, 0.2951, 0.8526], ["O", 0.5247, 0.2016, 0.9014], ["Si", 0.3696, 0.2465, 0.739], ["O", 0.7506, 0.9518, 0.7742], ["O", 0.2201, 0.4332, 0.8198], ["Si", 0.3415, 0.6031, 0.7112], ["O", 0.4351, 0.2587, 0.7066], ["O", 0.0732, 0.0175, 0.8512], ["La", 0.9652, 0.2694, 0.6722], ["O", 0.9206, 0.2233, 0.8475], ["Si", 0.2289, 0.0518, 0.7872], ["La", 0.9599, 0.0721, 0.8139], ["La", 0.6812, 0.3226, 0.7126], ["O", 0.6723, 0.8406, 0.6357], ["O", 0.6702, 0.9001, 0.8275], ["La", 0.0124, 0.6455, 0.9308], ["O", 0.8391, 0.6755, 0.6358], ["O", 0.3463, 0.1781, 0.9649], ["O", 0.206, 0.474, 0.6921], ["O", 0.316, 0.6729, 0.6377], ["La", 0.7302, 0.2373, 0.939], ["O", 0.2792, 0.0743, 0.7497], ["O", 0.2063, 0.1392, 0.898], ["O", 0.4278, 0.447, 0.8859], ["O", 0.1659, 0.3388, 0.9647], ["Si", 0.2758, 0.7988, 0.8717], ["O", 0.1565, 0.316, 0.6367], ["Si", 0.7939, 0.1102, 0.758], ["N", 0.0484, 0.9386, 0.7834], ["La", 0.3308, 0.9938, 0.9338], ["La", 0.4878, 0.7246, 0.9275], ["O", 0.0084, 0.0019, 0.634], ["O", 0.4999, 0.3334, 0.7627], ["O", 0.4868, 0.2532, 0.8473], ["La", 0.8688, 0.9541, 0.9287], ["O", 0.0931, 0.6276, 0.7849], ["O", 0.9953, 0.4767, 0.6376], ["O", 0.674, 0.84, 0.9629], ["La", 0.0218, 0.4423, 0.7474], ["La", 0.1448, 0.6661, 0.6701], ["O", 0.5087, 0.5031, 0.6374], ["O", 0.3444, 0.7548, 0.7065], ["O", 0.8912, 0.1272, 0.7292], ["O", 0.2504, 0.297, 0.7395], ["O", 0.7813, 0.4585, 0.8174], ["Si", 0.5838, 0.9124, 0.8572], ["O", 0.6526, 0.297, 0.6358], ["O", 0.7228, 0.4623, 0.927], ["O", 0.1391, 0.0364, 0.683], ["Si", 0.145, 0.9866, 0.8797], ["O", 0.5069, 0.0113, 0.6344], ["N", 0.6192, 0.0921, 0.8577], ["Si", 0.6924, 0.585, 0.9439], ["O", 0.3019, 0.149, 0.6357], ["O", 0.289, 0.7639, 0.9061], ["La", 0.2916, 0.8114, 0.7589], ["O", 0.8479, 0.7653, 0.7314], ["O", 0.7927, 0.5653, 0.6929], ["La", 0.0292, 0.9973, 0.7312], ["O", 0.9348, 0.4123, 0.7012], ["O", 0.695, 0.6774, 0.9145], ["O", 0.4636, 0.7777, 0.7845], ["N", 0.5226, 0.0227, 0.9594], ["O", 0.4793, 0.5863, 0.7024], ["N", 0.846, 0.6824, 0.9627], ["La", 0.6016, 0.241, 0.7991], ["N", 0.8345, 0.5087, 0.7487], ["O", 0.023, 0.0101, 0.9643], ["N", 0.3038, 0.976, 0.8717]]}, "definitions": "The barrier for holes is the channel's valence edge less the insulator's, and that for electrons is the insulator's conduction edge less the channel's. By our own rule, the glass's valence edge passes over one filled level for every 20 anions, which in oxides usually puts it 0.2 to 0.7 eV under the highest, and with nitrogen can put it further. Its conduction edge passes over up to as many empty levels that are spread over fewer than ten atoms.", "run_times": ["r²SCAN and HSE06 on the channel's crystal (8 atoms): 8 s on 16 vCPUs (Intel Xeon).", "melt, quench and vibrations of the glass with PET-MAD, 6 runs (105 atoms): 1,453 to 2,570 s each on 4 vCPUs (AMD EPYC, Intel Xeon).", "r²SCAN relaxation of the glass in the DFT code, 6 runs (105 atoms): 165 to 677 s each on 16 vCPUs (AMD EPYC).", "levels of the glass in the DFT code, once with HSE06 and twice with dielectric-dependent PBE0, 6 runs (105 atoms): 251 to 598 s each on 16 vCPUs (AMD EPYC, Intel Xeon).", "melt and quench of the insulator on the channel with PET-MAD, 10 runs (271 atoms): 1,059 to 2,061 s each on 16 vCPUs (AMD EPYC).", "r²SCAN relaxation of the stack in the DFT code, 10 runs (367 atoms): 208 to 428 s each on 16 vCPUs (AMD EPYC, Intel Xeon)."]}